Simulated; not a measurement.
{"formula": "Ca2LaVN4", "space_group": "Pmn2_1", "property": "relaxed structure and formation energy", "method": {"name": "r²SCAN", "program": "dft", "known_error": "On compounds other than oxides and halides in our tests, it missed measured formation enthalpies by 0.06 eV per atom and volumes by 1.6% on average. Its competing phases and elements may have used any of our builds. Put on one zero, their energies agreed within 0.13 meV per atom in nine of ten, but about one magnetic run in fifty ended in another state."}, "notes": ["A learned potential took the relaxation's first steps, and DFT finished it. No distortion of lower symmetry was looked for, except any that an order of spins or orbitals brings, so the crystal may be unstable against one.", "The hull is built from a list of measured and predicted phases of these elements, in the same method. Most of those were relaxed by a learned potential and then loosely by DFT, which in a few left the potential's cell as it was.", "In our tests the cohesive energies of 22 transition metals missed by 0.4 eV per atom on average, and a compound carries its elements' errors in proportion.", "A label such as N1 counts that element's sites, in the structure's order.", "Our list of phases has no other structure of this formula, so none was compared.", "The gap in r²SCAN is typically 20 to 30% too narrow, by our tests."], "values": {"formation_energy_eV_per_atom": -1.39, "energy_above_hull_meV_per_atom": 54, "cohesive_energy_eV_per_atom": 5.38, "band_gap_eV": 2.12, "gap_is_direct": true, "least_direct_gap_eV": 2.12, "density_g_per_cm3": 4.08, "volume_Å3_per_atom": 16.57, "magnetic_order": "none", "dimensions_of_bonding": 3, "is_polar": true, "nearest_neighbours_Å": {"V–N": 1.78, "Ca–N": 2.24, "La–N": 2.28}, "neighbours": {"Ca": "5 N (4 at 2.24 to 2.46 and 1 at 3.01 Å) [distorted CaN₅ trigonal bipyramid]", "La": "5 N at 2.28 to 2.80 Å, 2 V at 3.26 and 3.57 Å and 4 Ca (2 at 3.51 and 2 at 3.53 Å) [distorted LaN₅ trigonal bipyramid]", "V": "4 N (1 at 1.78, 2 at 1.84 and 1 at 1.85 Å), 2 La at 3.26 and 3.57 Å and 2 Ca at 3.30 Å", "N1": "1 V at 1.85 Å, 2 Ca at 2.46 Å and 2 La at 2.60 and 2.80 Å", "N2": "1 V at 1.78 Å, 2 Ca at 2.24 Å and 1 La at 2.28 Å", "N3": "1 V at 1.84 Å, 3 Ca (1 at 2.38, 1 at 2.42 and 1 at 3.01 Å) and 1 La at 2.47 Å"}, "shortest_distances_of_other_pairs_Å": {"Ca–Ca": 3.45}, "lowest_mixture_of_other_formulas": [{"formula": "Ca2VN3", "space_group": "C2/c", "share_of_atoms": 0.75, "formation_energy_eV_per_atom": -1.414, "structure_is_from": "the Materials Project"}, {"formula": "LaN", "space_group": "I4mm", "share_of_atoms": 0.25, "formation_energy_eV_per_atom": -1.531, "structure_is_from": "our own calculations"}], "energy_above_that_mixture_meV_per_atom": 54}, "structure": {"cell": {"a": 7.384, "b": 6.689, "c": 5.369}, "sites": [["Ca", "4b", 0.2435, 0.1618, 0], ["La", "2a", 0, 0.3708, 0.498], ["V", "2a", 0, 0.6851, 0.0347], ["N", "2a", 0, 0.4117, 0.979], ["N", "2a", 0, 0.6952, 0.3654], ["N", "4b", 0.2119, 0.8107, 0.9446]], "relaxed_in": "r²SCAN", "before_relaxation": {"source": "a calculated one from the Alexandria database", "space_group": "Pmn2_1", "cell": {"a": 7.43, "b": 6.707, "c": 5.404}, "sites": [["Ca", "4b", 0.2444, 0.1625, 0], ["La", "2a", 0, 0.3689, 0.4971], ["V", "2a", 0, 0.6834, 0.0328], ["N", "2a", 0, 0.4091, 0.975], ["N", "2a", 0, 0.6921, 0.3652], ["N", "4b", 0.2129, 0.8102, 0.9437]]}}, "notes_on_the_results": {"notes": ["Through its 5 N, Ca shares edges with 2 Ca, 2 La and 1 V, and corners with 4 Ca (Ca–N–Ca 94 to 164°), 2 La and 3 V. Through its 5 N, La shares edges with 4 Ca and 1 V, and corners with 4 Ca, 2 La (La–N–La 168°) and 3 V. Through its 4 N, V shares edges with 2 Ca and 1 La, and corners with 6 Ca and 3 La.", "The formation energy is relative to fcc Ca, double hcp La, bcc V and N₂ molecules.", "The LaN in the mixture lies 12 meV per atom below a measured form, which is in space group Fm-3m (COD 1537959).", "No moments survive from a start with parallel spins.", "The band gap is direct, at the zone-boundary point k = (0, 0.5, 0). Here k is in the reciprocal axes of the conventional cell."]}, "run_times": {"relaxation_and_ground_state": ["The learned potential PET-OMat, first guess at the structure, which DFT may not use (16 atoms): 9 s on 4 vCPUs (AMD EPYC).", "r²SCAN single point, 2 runs (16 atoms): 26 s (160 k-points) and 32 s (54 k-points, spin-polarised) on 4 vCPUs (AMD EPYC).", "r²SCAN relaxation (16 atoms, 54 k-points, 6 steps): 13 s on 16 vCPUs (AMD EPYC).", "r²SCAN single point with band energies (16 atoms, 54 k-points, bands at 68 k-points): 11 s on 16 vCPUs (AMD EPYC).", "r²SCAN single point with band energies, 2 runs (16 atoms, 54 k-points): 20 s (bands at 7 k-points) and 24 s (bands at 24 k-points) on 4 vCPUs (AMD EPYC).", "Together these used 14 vCPU-minutes."]}}